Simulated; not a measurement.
{"formula": "C2H5N3OS", "space_group": "P2_1/c", "property": "Bader charges", "method": {"name": "r²SCAN+rVV10, with Bader's analysis of the density", "program": "our DFT code", "known_error": "In our tests on over 100 crystals, our DFT code's and VASP's mean charges of an element differed by 0.01 e in the median, and by about 0.3 e at most, in perchlorates, where our DFT code's match a calculation with all the electrons."}, "notes": ["Sites are numbered by element in the order of the structure's list, and are given only where an element's atoms differ by 0.05 e or more.", "A Bader charge is not an oxidation state: in a salt it's usually smaller, and in an alloy it also counts how the atoms share the space.", "Our own script averages the atoms' charges, and gives any maximum of the density on a bond between two like atoms of a non-metal or metalloid to those atoms.", "The remaining notes are on the crystal's structure and ground state.", "In a crystal of molecules, the gap in r²SCAN+rVV10 was typically 35 to 45% narrower than by G₀W₀ in our tests."], "values": {"mean_charges_e": {"C": 1.21, "H": 0.42, "O": -1.26, "N": -1.04, "S": -0.15}, "charges_of_unlike_sites_e": {"C1": 0.92, "C2": 1.5, "H1": 0.46, "H2": 0.52, "H3": 0.49, "H4": 0.51, "H5": 0.13, "N1": -1.32, "N2": -0.89, "N3": -0.9}, "mean_basin_volumes_Å3": {"C": 6.8, "H": 3.4, "O": 17.1, "N": 13.6, "S": 32.0}}, "structure": {"cell": {"a": 7.206, "b": 7.277, "c": 9.36, "beta": 98.34}, "sites": [["C", "4e", 0.0152, 0.2037, 0.3996], ["C", "4e", 0.4185, 0.7402, 0.7487], ["H", "4e", 0.115, 0.0129, 0.7126], ["H", "4e", 0.1311, 0.514, 0.8113], ["H", "4e", 0.1474, 0.5901, 0.5296], ["H", "4e", 0.382, 0.6317, 0.0502], ["H", "4e", 0.4426, 0.1956, 0.2297], ["O", "4e", 0.3614, 0.6281, 0.8304], ["N", "4e", 0.0084, 0.0483, 0.3258], ["N", "4e", 0.1467, 0.7202, 0.5734], ["N", "4e", 0.3182, 0.7012, 0.1242], ["S", "4e", 0.2225, 0.1916, 0.9617]], "relaxed_in": "r²SCAN+rVV10", "starting_structure": "a measured one from the Crystallography Open Database"}, "ground_state": {"method": "r²SCAN+rVV10", "program": "our DFT code", "energy_above_hull_meV_per_atom": 169, "magnetic_order": "none"}, "run_times": {"this_property": ["Our DFT code, r²SCAN+rVV10 single point with Bader charges (48 atoms, 80 k-points): 23 s on 16 vCPUs (AMD EPYC)."]}}